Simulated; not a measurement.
{"material": "RhIn on GaN(0001)", "family": "contacts to nitride semiconductors", "design": {"semiconductor": "GaN", "face": "(0001)", "contact": "RhIn"}, "name": "RhIn on GaN(0001)", "semiconductor": "GaN", "semiconductor_face": "(0001)", "contact": "RhIn", "contact_structure": "relaxed from COD 1539275", "contact_space_group": "Pm-3m", "spin": "none, so any magnetic order is left out", "terminating_element": null, "segregated_element": null, "method": "Periodic cells of alternating semiconductor and contact, each with two interfaces and its own orientation of the contact, which takes the strain. The learned potential PET-MAD chose each cell's endings and arrangement. Our DFT code then relaxed all but the semiconductor's middle in r²SCAN (PAW, 480 eV). A barrier joins r²SCAN's Fermi level to the bulk's HSE06 band edges through the electrostatic potential in that middle, with spin–orbit coupling in the valence edge. It is the named face's, and the interface energy is the mean of that face's and the opposite one's. The interface energy is against the bulk semiconductor and the strained contact, whose strain energy is the learned potential's, at the chemical potentials given, which are in the middle of any range that is left free, and against the pure element for any added atoms. That with no reservoir has each cell at the potentials that favour it least, of those that the two crystals allow. A relaxation has settled once its forces are under 0.12 eV/Å and the next step promises under 0.03 eV, or once they are under 0.35 eV/Å and two steps have gained under 0.03 eV.", "check_against_measurements": {"summary": "This method failed its comparison with measurements on such contacts. Against published electron barriers of 13 contacts on GaN and AlN, it was 1.16 eV off (root mean square), though studies of n-type and p-type layers differ by more than that among themselves. Within one study, the difference between two contacts was 1.00 eV off, which is worse than the 0.42 eV of predicting none. AlGaN₂, BN, most compounds and interface energies are unchecked. That comparison came before the search was made to favour stoichiometric faces, and a rerun of most of its cases was still worse than predicting none. The calculated gaps of GaN and AlN are 3.15 and 5.61 eV, against a measured 3.43 (Liu et al., MRS Proceedings) and 6.02 (Physical Review B 82, 075208, 2010). So these values are this method's, and aren't known to be a real contact's.", "properties": {}}, "notes": ["with one cell, the barrier is that of the arrangement found, and another search could give a different one", "on this polar face the barrier is rough, as the potential's slope in the semiconductor's middle is followed in a straight line to the face", "every interface is clean and at 0 K; the search lets the outer 3 to 4 Å of each crystal mix, which for a reactive metal can take up most or all of the contact, as that may be only 11 Å thick", "the search is short and can miss the lowest arrangement, and the barriers have no image lowering or band bending", "the k-mesh is shifted to leave out the zone's centre, so states at a band's very edge aren't sampled; a negative barrier means that the Fermi level lies in the band, and its size is rough", "VASP supplied the band edges' small steps from the k-mesh to the true extrema, and the spin–orbit shift", "in choosing the cells, any more or less N than a stoichiometric face has was priced at whichever end of the semiconductor's range of chemical potentials favours it least", "the search could add or remove outer atoms, so the element that meets the contact needn't be the one that usually ends this face"], "electron_barrier_eV": 0.81, "hole_barrier_eV": 2.34, "hse06_band_gap_eV": 3.15, "interface_energy_J_per_m2": 1.66, "interface_energy_with_no_reservoir_J_per_m2": 1.87, "values_are": "means over the cells", "cells_without_a_result": 0, "barrier_standard_error_eV": 0.27, "barrier_standard_error_is": "from the 0.27 eV by which such a contact's cells usually scatter", "chemical_potentials_against_the_elements_eV": {"Ga": -0.65, "N": -0.65, "Rh": -0.52, "In": -0.52}, "cells": [{"contact_face": "(111)", "contact_strains_percent": [-6.9, -6.9], "area_angstrom2": 61.6, "formula": "Ga63In25N63Rh22", "electron_barrier_eV": 0.81, "hole_barrier_eV": 2.34, "interface_energy_J_per_m2": 1.66, "rough_electron_barrier_at_the_opposite_face_eV": 1.93, "k_mesh": [4, 4, 1], "largest_force_eV_per_angstrom": 0.071, "relaxation_settled": true, "thickest_mixed_layer_angstrom": 0.0, "contact_atoms": 47, "contact_atoms_over_3.6_angstrom_from_the_semiconductors": 35, "structure_from_the_learned_potential": {"lattice_angstrom": [[-1.594, 8.284, 0.0], [-6.377, -5.523, 0.0], [3.365, 1.981, 37.166]], "species": ["Rh", "Rh", "Rh", "Rh", "In", "In", "In", "In", "Rh", "Rh", "Rh", "Rh", "In", "In", "In", "In", "In", "N", "N", "N", "N", "N", "N", "N", "Ga", "Ga", "Ga", "Ga", "Ga", "Ga", "Ga", "N", "N", "N", "N", "N", "N", "N", "Ga", "Ga", "Ga", "Ga", "Ga", "Ga", "Ga", "N", "N", "N", "N", "N", "N", "N", "Ga", "Ga", "Ga", "Ga", "Ga", "Ga", "Ga", "N", "N", "N", "N", "N", "N", "N", "Ga", "Ga", "Ga", "Ga", "Ga", "Ga", "Ga", "N", "N", "N", "N", "N", "N", "N", "Ga", "Ga", "Ga", "Ga", "Ga", "Ga", "Ga", "N", "N", "N", "N", "N", "N", "N", "Ga", "Ga", "Ga", "Ga", "Ga", "Ga", "Ga", "N", "N", "N", "N", "N", "N", "N", "Ga", "Ga", "Ga", "Ga", "Ga", "Ga", "Ga", "N", "N", "N", "N", "N", "N", "N", "Ga", "Ga", "Ga", "Ga", "Ga", "Ga", "Ga", "N", "N", "N", "N", "N", "Ga", "N", "N", "Ga", "Ga", "Ga", "Ga", "Ga", "Ga", "Rh", "Rh", "In", "In", "In", "In", "Rh", "Rh", "Rh", "Rh", "In", "In", "In", "In", "Rh", "Rh", "Rh", "Rh", "In", "In", "In", "In", "Rh", "Rh", "Rh", "Rh", "In", "In", "In", "In"], "cartesian_positions_angstrom": [[-5.263, 3.652, -16.651], [-4.548, -0.486, -16.627], [-1.372, 2.321, -16.645], [-2.1, 6.387, -15.588], [-7.549, 3.655, -15.282], [-3.702, 1.706, -15.429], [-3.412, -2.404, -15.133], [-6.575, -1.271, -14.887], [-2.926, 4.024, -14.571], [-6.092, 1.366, -14.413], [-2.042, -0.072, -14.271], [-5.041, -2.886, -12.959], [-1.566, 2.44, -12.873], [-4.848, 3.185, -12.853], [-4.563, -0.086, -12.61], [-3.261, 5.891, -12.786], [-7.787, 2.676, -12.676], [-4.788, -2.775, -10.786], [-1.598, 2.731, -10.702], [-3.278, -0.008, -10.678], [-4.773, 2.792, -10.685], [-3.178, 5.563, -10.667], [-6.286, -0.013, -10.713], [-7.959, 2.731, -10.562], [-1.532, 4.618, -10.154], [-4.792, 4.626, -10.066], [-3.204, 1.832, -10.068], [-6.356, -3.675, -10.06], [-4.806, -0.98, -9.958], [-1.654, -0.879, -10.041], [-6.33, 1.787, -10.038], [-4.785, 4.609, -8.107], [-3.187, 1.842, -8.103], [-1.589, 4.606, -8.15], [-6.367, -3.674, -8.099], [-1.609, -0.908, -8.089], [-4.783, -0.945, -8.032], [-6.362, 1.834, -8.079], [-6.388, -0.007, -7.457], [-3.179, 5.523, -7.488], [-6.373, -5.522, -7.478], [-1.592, 2.773, -7.485], [-4.775, 2.766, -7.464], [-3.193, 0.009, -7.445], [-4.779, -2.78, -7.427], [-4.78, -2.768, -5.485], [-6.381, -0.002, -5.502], [-3.188, 0.003, -5.494], [-4.78, 2.764, -5.507], [0.001, -0.001, -5.515], [-1.591, 2.763, -5.519], [-3.184, 5.52, -5.522], [-6.379, -3.685, -4.87], [-1.595, 4.601, -4.871], [-4.784, -0.919, -4.868], [-6.376, 1.842, -4.874], [-1.591, -0.923, -4.875], [-3.185, 1.845, -4.871], [-4.774, 4.602, -4.868], [-6.377, -3.682, -2.917], [-1.594, 4.602, -2.917], [-4.783, -0.92, -2.917], [-6.377, 1.841, -2.917], [-1.594, -0.92, -2.917], [-3.188, 1.841, -2.917], [-4.783, 4.602, -2.917], [-4.783, -2.761, -2.277], [-6.377, 0.0, -2.277], [-3.188, 0.0, -2.277], [-4.783, 2.761, -2.277], [0.0, 0.0, -2.277], [-1.594, 2.761, -2.277], [-3.188, 5.522, -2.277], [-4.783, -2.761, -0.32], [-6.377, 0.0, -0.32], [-3.188, 0.0, -0.32], [-4.783, 2.761, -0.32], [0.0, 0.0, -0.32], [-1.594, 2.761, -0.32], [-3.188, 5.522, -0.32], [-6.377, -3.682, 0.32], [-1.594, 4.602, 0.32], [-4.783, -0.92, 0.32], [-6.377, 1.841, 0.32], [-1.594, -0.92, 0.32], [-3.188, 1.841, 0.32], [-4.783, 4.602, 0.32], [-6.377, -3.682, 2.277], [-1.594, 4.602, 2.277], [-4.783, -0.92, 2.277], [-6.377, 1.841, 2.277], [-1.594, -0.92, 2.277], [-3.188, 1.841, 2.277], [-4.783, 4.602, 2.277], [-4.783, -2.761, 2.917], [-6.377, 0.0, 2.917], [-3.188, 0.0, 2.917], [-4.783, 2.761, 2.917], [0.0, 0.0, 2.917], [-1.594, 2.761, 2.917], [-3.188, 5.522, 2.917], [-4.776, -2.761, 4.881], [-6.376, -0.003, 4.878], [-3.188, -0.004, 4.878], [-4.78, 2.763, 4.887], [-0.01, -0.002, 4.879], [-1.603, 2.76, 4.878], [-3.191, 5.523, 4.884], [-6.377, -3.676, 5.48], [-1.596, 4.602, 5.497], [-4.779, -0.918, 5.505], [-6.381, 1.842, 5.487], [-1.603, -0.922, 5.513], [-3.19, 1.828, 5.51], [-4.778, 4.604, 5.515], [-6.377, -3.665, 7.43], [-4.782, -0.918, 7.472], [-1.594, 4.597, 7.459], [-6.389, 1.848, 7.444], [-1.608, -0.923, 7.491], [-4.769, 4.605, 7.51], [-3.197, 1.805, 7.494], [-4.796, 2.739, 8.052], [-1.592, 2.753, 8.063], [-0.007, 0.03, 8.05], [-6.379, 0.009, 8.077], [-3.149, 5.53, 8.109], [-3.204, -0.038, 8.155], [-4.806, -2.752, 8.075], [-6.384, 0.049, 10.005], [-1.621, 2.73, 10.008], [-0.02, 0.089, 9.976], [-4.778, -2.768, 10.051], [-4.796, 2.749, 10.08], [-3.195, 1.814, 10.564], [-3.133, 5.522, 10.145], [-3.23, -0.065, 10.218], [-4.765, 4.615, 10.425], [-6.456, 1.876, 10.703], [-1.489, -0.886, 10.777], [-1.517, 4.561, 10.775], [-6.404, -3.638, 10.83], [-4.928, -0.974, 10.844], [-7.667, 2.461, 12.815], [-6.653, -1.75, 12.794], [-5.817, 0.647, 13.391], [-2.831, 3.265, 13.385], [-4.952, -3.554, 13.496], [-2.155, -0.758, 13.518], [-1.949, 5.63, 14.462], [-1.138, 1.532, 14.651], [-5.128, 2.874, 14.633], [-4.392, -1.24, 14.715], [-7.562, 2.373, 15.593], [-4.295, 5.217, 15.562], [-3.53, 1.046, 15.627], [-6.791, -1.661, 15.622], [-5.933, 0.6, 16.7], [-2.776, 3.367, 16.614], [-5.138, -3.548, 16.529], [-1.962, -0.8, 16.664], [-5.164, 2.934, 17.573], [-1.93, 5.604, 17.692], [-4.416, -1.302, 17.683], [-1.112, 1.591, 17.636], [-6.752, -1.714, 18.846], [-3.539, 1.072, 18.51], [-7.542, 2.456, 18.565], [-4.354, 5.176, 18.652], [-5.832, 0.86, 19.816], [-3.0, 3.272, 19.898], [-4.99, -3.761, 19.959], [-1.969, -0.776, 19.564]]}, "structure_relaxed_in_r2scan": {"lattice_angstrom": [[-1.594, 8.284, 0.0], [-6.377, -5.523, 0.0], [3.412, 1.916, 37.131]], "species": ["Rh", "Rh", "Rh", "Rh", "In", "In", "In", "In", "Rh", "Rh", "Rh", "Rh", "In", "In", "In", "In", "In", "N", "N", "N", "N", "N", "N", "N", "Ga", "Ga", "Ga", "Ga", "Ga", "Ga", "Ga", "N", "N", "N", "N", "N", "N", "N", "Ga", "Ga", "Ga", "Ga", "Ga", "Ga", "Ga", "N", "N", "N", "N", "N", "N", "N", "Ga", "Ga", "Ga", "Ga", "Ga", "Ga", "Ga", "N", "N", "N", "N", "N", "N", "N", "Ga", "Ga", "Ga", "Ga", "Ga", "Ga", "Ga", "N", "N", "N", "N", "N", "N", "N", "Ga", "Ga", "Ga", "Ga", "Ga", "Ga", "Ga", "N", "N", "N", "N", "N", "N", "N", "Ga", "Ga", "Ga", "Ga", "Ga", "Ga", "Ga", "N", "N", "N", "N", "N", "N", "N", "Ga", "Ga", "Ga", "Ga", "Ga", "Ga", "Ga", "N", "N", "N", "N", "N", "N", "N", "Ga", "Ga", "Ga", "Ga", "Ga", "Ga", "Ga", "N", "N", "N", "N", "N", "Ga", "N", "N", "Ga", "Ga", "Ga", "Ga", "Ga", "Ga", "Rh", "Rh", "In", "In", "In", "In", "Rh", "Rh", "Rh", "Rh", "In", "In", "In", "In", "Rh", "Rh", "Rh", "Rh", "In", "In", "In", "In", "Rh", "Rh", "Rh", "Rh", "In", "In", "In", "In"], "cartesian_positions_angstrom": [[-5.288, 3.708, -16.606], [-4.595, -0.441, -16.575], [-1.354, 2.367, -16.6], [-2.11, 6.404, -15.868], [-7.57, 3.618, -15.3], [-3.701, 1.766, -15.434], [-3.317, -2.322, -15.21], [-6.647, -1.184, -14.893], [-2.943, 4.081, -14.554], [-6.094, 1.416, -14.445], [-1.991, -0.012, -14.331], [-4.928, -2.861, -13.011], [-1.525, 2.463, -12.895], [-4.826, 3.146, -12.841], [-4.838, -0.08, -12.536], [-3.49, 5.964, -12.749], [-7.808, 2.634, -12.687], [-4.781, -2.778, -10.763], [-1.595, 2.728, -10.713], [-3.293, -0.012, -10.693], [-4.775, 2.786, -10.676], [-3.189, 5.565, -10.664], [-6.284, -0.021, -10.685], [-7.959, 2.724, -10.574], [-1.548, 4.611, -10.17], [-4.795, 4.617, -10.055], [-3.2, 1.822, -10.082], [-6.352, -3.678, -10.078], [-4.789, -1.0, -9.935], [-1.658, -0.875, -10.041], [-6.336, 1.793, -10.029], [-4.785, 4.606, -8.094], [-3.186, 1.839, -8.104], [-1.591, 4.605, -8.155], [-6.367, -3.677, -8.104], [-1.608, -0.908, -8.085], [-4.781, -0.948, -8.013], [-6.363, 1.833, -8.072], [-6.392, -0.01, -7.46], [-3.178, 5.522, -7.49], [-6.374, -5.522, -7.479], [-1.592, 2.771, -7.494], [-4.771, 2.76, -7.465], [-3.189, 0.01, -7.442], [-4.781, -2.787, -7.424], [-4.781, -2.771, -5.479], [-6.382, -0.003, -5.5], [-3.188, 0.002, -5.489], [-4.778, 2.761, -5.504], [0.0, -0.0, -5.512], [-1.592, 2.764, -5.52], [-3.185, 5.521, -5.519], [-6.383, -3.686, -4.875], [-1.596, 4.6, -4.877], [-4.785, -0.921, -4.874], [-6.377, 1.842, -4.88], [-1.591, -0.924, -4.879], [-3.184, 1.845, -4.876], [-4.774, 4.6, -4.873], [-6.377, -3.682, -2.917], [-1.594, 4.602, -2.917], [-4.783, -0.92, -2.917], [-6.377, 1.841, -2.917], [-1.594, -0.92, -2.917], [-3.188, 1.841, -2.917], [-4.783, 4.602, -2.917], [-4.783, -2.761, -2.277], [-6.377, 0.0, -2.277], [-3.188, 0.0, -2.277], [-4.783, 2.761, -2.277], [0.0, 0.0, -2.277], [-1.594, 2.761, -2.277], [-3.188, 5.522, -2.277], [-4.783, -2.761, -0.32], [-6.377, 0.0, -0.32], [-3.188, 0.0, -0.32], [-4.783, 2.761, -0.32], [0.0, 0.0, -0.32], [-1.594, 2.761, -0.32], [-3.188, 5.522, -0.32], [-6.377, -3.682, 0.32], [-1.594, 4.602, 0.32], [-4.783, -0.92, 0.32], [-6.377, 1.841, 0.32], [-1.594, -0.92, 0.32], [-3.188, 1.841, 0.32], [-4.783, 4.602, 0.32], [-6.377, -3.682, 2.277], [-1.594, 4.602, 2.277], [-4.783, -0.92, 2.277], [-6.377, 1.841, 2.277], [-1.594, -0.92, 2.277], [-3.188, 1.841, 2.277], [-4.783, 4.602, 2.277], [-4.783, -2.761, 2.917], [-6.377, 0.0, 2.917], [-3.188, 0.0, 2.917], [-4.783, 2.761, 2.917], [0.0, 0.0, 2.917], [-1.594, 2.761, 2.917], [-3.188, 5.522, 2.917], [-4.778, -2.753, 4.878], [-6.38, 0.001, 4.873], [-3.195, 0.003, 4.872], [-4.784, 2.769, 4.881], [-0.016, 0.004, 4.873], [-1.608, 2.766, 4.872], [-3.195, 5.53, 4.88], [-6.383, -3.668, 5.484], [-1.602, 4.607, 5.504], [-4.783, -0.91, 5.515], [-6.388, 1.847, 5.489], [-1.612, -0.914, 5.519], [-3.195, 1.834, 5.516], [-4.782, 4.609, 5.522], [-6.389, -3.649, 7.425], [-4.786, -0.899, 7.475], [-1.603, 4.608, 7.458], [-6.402, 1.858, 7.434], [-1.623, -0.908, 7.487], [-4.779, 4.615, 7.506], [-3.203, 1.819, 7.479], [-4.804, 2.737, 8.069], [-1.607, 2.762, 8.094], [-0.019, 0.042, 8.056], [-6.391, 0.021, 8.091], [-3.157, 5.545, 8.12], [-3.209, -0.006, 8.193], [-4.817, -2.735, 8.081], [-6.403, 0.063, 10.011], [-1.624, 2.751, 10.02], [-0.04, 0.096, 9.968], [-4.797, -2.742, 10.053], [-4.824, 2.755, 10.047], [-3.211, 1.878, 10.741], [-3.148, 5.539, 10.144], [-3.233, -0.02, 10.218], [-4.782, 4.616, 10.381], [-6.474, 1.895, 10.719], [-1.511, -0.867, 10.794], [-1.524, 4.571, 10.807], [-6.413, -3.637, 10.834], [-4.921, -0.936, 10.841], [-7.625, 2.443, 12.859], [-6.615, -1.76, 12.808], [-5.747, 0.628, 13.35], [-2.812, 3.12, 13.273], [-4.923, -3.565, 13.489], [-2.116, -0.791, 13.526], [-1.92, 5.559, 14.373], [-1.113, 1.484, 14.683], [-5.115, 2.841, 14.634], [-4.354, -1.266, 14.734], [-7.517, 2.322, 15.591], [-4.258, 5.165, 15.517], [-3.515, 1.03, 15.63], [-6.764, -1.692, 15.609], [-5.912, 0.562, 16.722], [-2.742, 3.345, 16.626], [-5.106, -3.574, 16.565], [-1.92, -0.844, 16.615], [-5.126, 2.907, 17.58], [-1.916, 5.588, 17.705], [-4.357, -1.323, 17.659], [-1.101, 1.533, 17.615], [-6.709, -1.758, 18.768], [-3.515, 1.036, 18.548], [-7.503, 2.44, 18.584], [-4.334, 5.159, 18.672], [-5.836, 0.732, 19.747], [-2.887, 3.28, 19.806], [-5.008, -3.727, 19.896], [-1.929, -0.799, 19.558]]}}], "notes_on_the_results": {"notes": ["the search could add or remove atoms at the chemical potentials given, as if from a reservoir, and the interface energy includes what that gained; had the two crystals been their only source, with pure elements left over, the same cells would give 1.87 J/m², or less if those elements reacted in turn"]}, "run_times": ["structure search with the learned potential PET-MAD (173 atoms): 778 s on 16 vCPUs (AMD EPYC).", "r²SCAN relaxation in our DFT code (173 atoms): 461 s on 16 vCPUs (Intel Xeon).", "r²SCAN single point in our DFT code (173 atoms): 1,225 s on 16 vCPUs (AMD EPYC)."]}